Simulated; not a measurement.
{"step": "Al(acac)Cl* → AlCl* + acac*", "abbreviations": {"acac": "acetylacetonate, C5H7O2"}, "face": "IrAl(110)", "about": "Part of a network of reactions for the thermal atomic layer deposition of IrAl on itself. The slab was cut from the crystal at rev-vdW-DF2's lattice (a = 3.006 Å), and is 6.5 Å thick, with its lowest 50% of atoms held and Al and Ir outermost. In rev-vdW-DF2 it had the lowest surface energy, by only 1 to 3%, of 8 endings of 5 low-index faces that aren't polar, each in its smallest cell, at chemical potentials midway between those of the film's equilibria with its two neighbouring solids. In rev-vdW-DF2's tests of this slab with Cl, CO and an adatom, a finer k-mesh than the energies' moved an energy of adsorption by up to 0.04 eV (2.2%), a wider cell (where the site was the same) by 0.02 eV (1.0%), and more held layers by 0.08 eV (4.1%), where the percentages are of those energies' mean size.", "method": "Plane-wave PAW DFT in our DFT code. rev-vdW-DF2 made the structures and vibrations, from starts that learned potentials proposed, and r²SCAN+rVV10, optB88-vdW and RPBE are single points on those structures. optB88-vdW is close kin to rev-vdW-DF2, so their agreement shows little, and RPBE has no dispersion, so it binds large fragments too weakly. A star marks what is adsorbed. Each fragment is alone in its cell on a clean face, where a film that grows is crowded and rough. Energies are electronic, with no zero-point energy unless they say so. The slab is Al32Ir32, with its lowest 32 atoms held, in a cell of 1.02 nm² by 25 Å, with a dipole correction. Its k-mesh is 2×2 shifted for structures and 3×3 for energies, which are extrapolated from a Gaussian smearing of 0.2 eV. Each energy had a search for lower electronic states. rev-vdW-DF2's also tested for a magnet, and the other methods have spin only where it found one. Wavenumbers are with the slab held still, so by the reduced mass the stretch of a bond to one of its atoms is too low, by up to about half where that atom is much the lighter. Reactants and products are each at their lowest found, and apart, from runs that aren't among those timed here. Atoms count as bonded within 1.22 times the sum of their covalent radii plus 0.1 Å, and hollows of different stacking aren't told apart.", "search": "The learned potential PET-MAD began 32 scans, and refined the lowest, which it also tried at 24 other places. Another learned potential climbed from 32 copies of the lowest tops. DFT tried 5 of the lowest paths, and a lower one may exist. Moves between sites and conformers are taken to be faster than the step. One calculator jumped between all these structures, which is the likely cause of any warning on its trajectory's energy.", "known_errors": ["Against 15 barriers of small molecules on Ru, Rh, Ir and NiAl, derived from measurements (three are those of functionals that match molecular beams, one of them RPBE), the mean absolute error was 0.41 eV (46% of the mean size) in rev-vdW-DF2, 0.50 (55%) in r²SCAN+rVV10, 0.35 (39%) in optB88-vdW and 0.16 (18%) in RPBE. On average rev-vdW-DF2 put the 7 from the gas 0.56 eV (77%) too low, the 5 splittings on the surface 0.29 eV (31%) too low and the 3 recombinations 0.28 eV (22%) too high. In rev-vdW-DF2, 29 differences between them of over 0.2 eV (0.87 on average) were 58% off, and 86% had the right sign. So rev-vdW-DF2 missed our pass mark (0.2 eV and 25%, with differences under 50% off and 85% right in sign). RPBE met it. Trends between faces are barely tested. No measured case had a halogen, a precursor or a large ligand, or was on Mo or a silicide.", "In all 26 whole reactions that were checked against tabulated enthalpies (of metal halides, carbonyls and RuO₄), all four methods put the way from the gaseous precursor to the film too far uphill, by a mean 1.6 to 1.9 eV a molecule (47% to 57% of the mean size). Their spread doesn't show this error, and how it's shared among the steps is unknown.", "A random 162 steps were searched again on PET-MAD alone, about three times as hard and from another seed. In rev-vdW-DF2 its top was over 0.1 eV lower (about 14% of a typical barrier) in 24, and that much higher in 11. Only 10 of the lower ones were converged saddles that lead to the products, and those were at most 0.5 eV lower.", "As a test of the program alone, VASP made r²SCAN+rVV10 single points on the same structures for 1099 steps of smaller fragments without spin. Its barriers differed from our DFT code's by a mean 0.004 eV (0.6% of their mean size), and by at most 0.03."], "outcome": "The top is a saddle that was converged on DFT's forces, with a negative curvature along its mode. DFT relaxations from its two sides gave the structures before and after it. Those could stop at 0.05 eV/Å, so either may be a shelf and no true minimum. It's the highest point of a path of several stages, not all of which DFT followed.", "top_above_the_reactants_eV": {"rev-vdW-DF2": 1.43, "r²SCAN+rVV10": 1.57, "optB88-vdW": 1.46, "RPBE": 1.27, "range": "0.30 eV, 21% of their mean size (0.14 eV without RPBE)"}, "reaction_energy_eV": {"rev-vdW-DF2": 0.9, "r²SCAN+rVV10": 0.94, "optB88-vdW": 0.98, "RPBE": 0.65, "range": "0.33 eV, 38% of their mean size (0.08 eV without RPBE)", "signs": "agree"}, "rates": {"about": "By transition-state theory, at kT/h over the highest in free energy of the top and the two sides, with no tunnelling, diffusion or count of equivalent paths. Where two fragments meet, a constant is per site, and is to be multiplied by both coverages. The adsorbate's atoms vibrate harmonically on a rigid slab, with imaginary modes and those under 50 cm⁻¹ raised to that, which understates the entropy of what is loosely bound.", "°C": [200, 300, 400], "forward": {"rev-vdW-DF2_zero_point_change_to_the_top_eV": -0.06, "rev-vdW-DF2_prefactor_over_the_top_at_300_°C_per_s": "7.7e+13", "log10_rate_constant_per_s": {"rev-vdW-DF2": [-0.8, 1.8, 3.7], "r²SCAN+rVV10": [-2.4, 0.5, 2.6], "optB88-vdW": [-1.1, 1.6, 3.5], "RPBE": [0.9, 3.2, 4.9], "range": [3.3, 2.7, 2.3], "range_without_RPBE": [1.6, 1.3, 1.1]}}, "backward": {"rev-vdW-DF2_zero_point_change_to_the_top_eV": -0.03, "rev-vdW-DF2_prefactor_over_the_top_at_300_°C_per_s": "6.1e+12", "log10_rate_constant_per_s": {"rev-vdW-DF2": [7.4, 8.4, 9.1], "r²SCAN+rVV10": [6.3, 7.4, 8.2], "optB88-vdW": [8.0, 8.9, 9.5], "RPBE": [6.4, 7.6, 8.4], "range": [1.7, 1.5, 1.3], "range_without_RPBE": [1.7, 1.5, 1.3]}}}, "in_rev-vdW-DF2": {"apart": {"Al(acac)Cl*": "Al to 2 Al and 1 Ir; C to 1 Ir (×3); O to 1 Al (×2)", "AlCl*": "Al to 2 Al and 2 Ir", "acac*": "C to 1 Ir (×2); O to 1 Al and 1 Ir; O to 1 Al"}, "along_the_path": {"before": {"eV_against_the_top_on_the_structures_mesh": -0.75, "parting_Al1–O15_Å": 1.82, "bonded": "Al to 2 Al and 2 Ir; C to 1 Ir (×3); O to 1 Al (×2)"}, "top": {"eV_against_the_top_on_the_structures_mesh": 0.0, "parting_Al1–O15_Å": 2.68, "bonded": "Al to 2 Al and 2 Ir; C to 1 Ir (×3); O to 1 Al (×2)"}, "after": {"eV_against_the_top_on_the_structures_mesh": -0.02, "parting_Al1–O15_Å": 2.96, "bonded": "Al to 2 Al and 2 Ir; C to 1 Ir (×3); O to 1 Al; O to 1 Al and 1 Ir"}}, "at_the_top": {"bonds_to_the_slab_Å": {"Al1–Ir(s)": [2.46, 2.47], "Al1–Al(s)": [2.8, 2.92], "C6–Ir(s)": [2.42], "O7–Al(s)": [1.85], "C8–Ir(s)": [2.23], "C10–Ir(s)": [2.3], "O15–Al(s)": [1.9]}, "own_bonds_Å": {"C2–C6": 1.51, "C6–O7": 1.34, "C6–C8": 1.44, "C8–C10": 1.48, "C10–C11": 1.51, "C10–O15": 1.36, "Al1–Cl16": 2.11}, "bader_charge_e": -0.18, "bader_charges_e": {"Al1": 1.96, "C2": 0.02, "C6": 0.6, "O7": -1.31, "C8": -0.1, "C10": 0.52, "C11": 0.03, "O15": -1.26, "Cl16": -0.81}, "work_function_eV": {"clean": 5.22, "with_it": 4.79}, "d_band_centre_of_the_bonded_atoms_when_clean_eV": -1.69, "largest_move_of_a_slab_atom_Å": 0.45, "wavenumbers_cm-1": "144i 46 56 101 107 141 144 173 185 197 206 234 248 260 270 325 375 418 452 518 553 577 609 816 840 941 958 987 994 1003 1112 1165 1238 1293 1340 1349 1394 1408 1416 1419 1426 2908 2913 2968 3004 3007 3013 3045", "structure_Å": "Al1 0.00 0.00 1.75; C2 5.52 -0.02 2.88; H3 5.23 0.14 3.93; H4 6.33 -0.77 2.85; H5 5.89 0.93 2.47; C6 4.28 -0.47 2.15; O7 3.31 0.45 2.10; C8 4.10 -1.89 1.97; H9 4.93 -2.47 2.37; C10 2.85 -2.67 1.94; C11 2.63 -3.65 3.08; H12 3.52 -4.27 3.24; H13 2.44 -3.07 4.00; H14 1.77 -4.29 2.88; O15 1.72 -2.05 1.53; Cl16 -0.19 0.03 3.86; Al(s) -1.81 1.35 -0.09; Al(s) 1.75 -1.11 -0.12; Ir(s) 0.82 1.29 -0.18; Ir(s) -0.92 -1.14 -0.22; Ir(s) 4.48 -1.24 -0.13; Al(s) 3.37 1.29 0.45; Ir(s) 2.72 -3.62 -0.15"}}, "run_times": ["a search for a fragment's poses with the learned potential PET-MAD (80 atoms): 770 s on 16 vCPUs (Intel Xeon).", "a search for a step's saddles with the learned potential PET-MAD (80 atoms): 1,360 s on 16 vCPUs (AMD EPYC).", "rev-vdW-DF2 search for a saddle and its ends in our DFT code, with the learned potential PET-MAD choosing the steps, 2 runs (80 atoms): 452 to 824 s each on 16 vCPUs (AMD EPYC, Intel Xeon).", "rev-vdW-DF2 relaxation of a slab in our DFT code (64 atoms): 18 s on 16 vCPUs (AMD EPYC).", "rev-vdW-DF2 single point on a slab in our DFT code, with a search for lower electronic states, 3 runs (64 to 80 atoms): 13 to 215 s each on 16 vCPUs (AMD EPYC).", "r²SCAN+rVV10 single point on a slab in our DFT code, with a search for lower electronic states, 2 runs (64 to 80 atoms): 79 to 310 s each on 16 vCPUs (AMD EPYC, Intel Xeon).", "optB88-vdW single point on a slab in our DFT code, with a search for lower electronic states, 2 runs (64 to 80 atoms): 30 to 147 s each on 16 vCPUs (AMD EPYC, Intel Xeon).", "RPBE single point on a slab in our DFT code, with a search for lower electronic states, 2 runs (64 to 80 atoms): 19 to 84 s each on 16 vCPUs (AMD EPYC, Intel Xeon).", "searches for saddles and their ends with a learned potential, and not DFT (80 atoms): 9 s on one shared H100.", "rev-vdW-DF2 force constants of an adsorbate by finite differences in our DFT code, 3 runs (80 atoms): 450 to 1,433 s each on 16 vCPUs (Intel Xeon)."]}